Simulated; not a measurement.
{"formula": "ScMnSi", "space_group": "P4/nmm", "property": "electric field gradients and quadrupole couplings", "method": {"name": "r²SCAN", "program": "dft", "known_error": "In our tests on 74 crystals, none a known magnet or with a U, 83 quadrupole couplings lay typically 10% from the measured ones, but small ones can be far off, and in four salts with nearly degenerate d orbitals Fe's Mössbauer splittings were mostly 1.6 to 3 times too large."}, "notes": ["The gradients are for atoms at rest. Vzz is the tensor's principal value of largest size. A coupling is the size of eQVzz/h, for the isotope's tabulated quadrupole moment Q (Stone, IAEA, INDC(NDS)-0833, 2021).", "The gradients are those of the magnetic state, whose order, uneven filling of the orbitals or slight distortion can give a site a gradient or an asymmetry that the structure's symmetry forbids. Where it makes a site's atoms differ, the largest is given. An NQR line leaves out the hyperfine field of that order, which would split it.", "The remaining notes are on the crystal's structure and ground state.", "r²SCAN can give a metal moments that are too large, or that the real one lacks, and can choose the wrong order.", "r²SCAN's large moments on Mn made several metals' volumes over 5% too large in our tests."], "caution": "Some of these results are doubtful; see the notes after them.", "values": {"sites": {"Sc": {"Vzz_1e21_V_per_m2": -0.65, "asymmetry": 0.0, "Vzz_axis": "along c (towards a neighbouring Si)", "isotope": "45Sc", "quadrupole_coupling_size_MHz": 3.44, "highest_NQR_line_MHz": 0.738}, "Mn": {"Vzz_1e21_V_per_m2": 1.05, "asymmetry": 0.0, "isotope": "55Mn", "quadrupole_coupling_size_MHz": 8.4, "highest_NQR_line_MHz": 2.52}, "Si": {"Vzz_1e21_V_per_m2": 0.02}}}, "structure": {"origin_choice": 2, "cell": {"a": 3.839, "c": 6.803}, "sites": [["Sc", "2c", 0.25, 0.25, 0.3456], ["Mn", "2a", 0.75, 0.25, 0], ["Si", "2c", 0.25, 0.25, 0.7624]], "relaxed_in": "r²SCAN", "starting_structure": "a calculated one from the Open Quantum Materials Database"}, "ground_state": {"method": "r²SCAN", "program": "dft", "energy_above_hull_meV_per_atom": 33, "magnetic_order": "antiferromagnetic"}, "notes_on_the_results": {"notes": ["At Mn and Si, a coarser mesh of k-points may change the gradient by up to a quarter, or by 0.04 × 10²¹ V/m² where it is small.", "At Si the asymmetry comes out as 0.00. Only Vzz is given as a value, and it shows only that the gradient is near zero, since in a metal so small a one may be mostly the k-mesh's noise.", "The remaining notes are on the crystal's structure and ground state.", "The crystal lies 33 meV per atom above another structure of this formula, one built by analogy with a form of ScFeSi, in space group Pnma.", "Another structure of this formula, one from the Materials Project in space group P-62m, lies 24 meV per atom below the crystal."]}, "run_times": {"this_property": ["r²SCAN single point with electric field gradients, 2 runs (6 atoms, spin-polarised): 30 s (1,960 k-points) and 42 s (3,872 k-points) on 16 vCPUs (AMD EPYC)."]}}